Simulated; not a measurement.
{"formula": "Sm3GaO6", "space_group": "Cmc2_1", "property": "elastic stiffness", "method": {"name": "r²SCAN, from the stresses under strains of about 1% with the atoms relaxed, at 0 K", "program": "our DFT code", "known_error": "In our tests of r²SCAN on semiconductors and insulators without moments, the bulk modulus was typically 6% from the measured one (167 crystals), and the shear modulus 4%, mostly too high (57)."}, "notes": ["The constants are the independent ones, in Voigt's notation, with x along a and y in the plane of a and b.", "The first three moduli are a polycrystal's, as Hill's means of Reuss's and Voigt's bounds, and they give the sound speeds and the Debye temperature. The hydrostatic bulk modulus is a single crystal's, in the limit of zero pressure. The minimum conductivity is Cahill's estimate of what vibrations alone would carry in the same solid fully disordered, at high temperature, and isn't the crystal's.", "An elastically stable crystal can still have unstable vibrations.", "With 4f held in the core, any softening from those electrons' order or their response to a strain is left out. In our tests on 19 such crystals of trivalent lanthanides, eight of them elements, the bulk modulus was typically 4% from the measured one.", "The remaining notes are on the crystal's structure and ground state.", "Sm is calculated as trivalent, with its 4f electrons held in the core, so their moment and levels are left out. Its PAW file is pslibrary's, regenerated with an added f projector that was set by agreement with VASP.", "Sm's empty 4f level may really lie below the conduction band, and narrow the gap.", "The gap in r²SCAN is usually too narrow, unless a real 4f level lies inside it."], "structure": {"cell": {"a": 9.072, "b": 11.37, "c": 5.527}, "sites": [["Sm", "4a", 0, 0.1034, 0], ["Sm", "8b", 0.1928, 0.3942, 0.0454], ["Ga", "4a", 0, 0.3077, 0.5782], ["O", "4a", 0, 0.2845, 0.2488], ["O", "4a", 0, 0.4591, 0.7121], ["O", "8b", 0.1554, 0.2386, 0.7489], ["O", "8b", 0.1597, 0.0142, 0.2742]], "relaxed_in": "r²SCAN", "starting_structure": "a measured one from the Crystallography Open Database"}, "values": {"bulk_modulus_GPa": 145, "shear_modulus_GPa": 61.2, "young_modulus_GPa": 161, "poisson_ratio": 0.31, "elastically_stable": true, "elastic_constants_GPa": {"C11": 242, "C12": 84.2, "C13": 95.3, "C22": 233, "C23": 94.9, "C33": 283, "C44": 56.8, "C55": 48.6, "C66": 47.9}, "density_g_per_cm3": 7.19, "hydrostatic_bulk_modulus_GPa": 144, "bulk_modulus_bounds_GPa": [144, 145], "shear_modulus_bounds_GPa": [59.5, 62.9], "universal_anisotropy_index": 0.3, "bulk_over_shear_modulus": 2.36, "young_moduli_along_x_y_z_GPa": [196, 189, 227], "linear_compressibilities_along_x_y_z_per_TPa": [2.5, 2.65, 1.81], "longitudinal_sound_speed_km_per_s": 5.61, "transverse_sound_speed_km_per_s": 2.92, "mean_sound_speed_km_per_s": 3.27, "debye_temperature_K": 401, "minimum_lattice_thermal_conductivity_W_per_m_K": 1.1}, "ground_state": {"method": "r²SCAN", "program": "our DFT code", "energy_above_hull_meV_per_atom": 0, "magnetic_order_without_4f_moments": "none"}, "run_times": {"this_property": ["Our DFT code, r²SCAN relaxation in a fixed cell for the elastic constants, 6 runs (20 atoms, 72 k-points, 5 steps): 18 to 49 s each on 16 vCPUs, summing to 2.8 min.", "Our DFT code, r²SCAN relaxation in a fixed cell for the elastic constants (20 atoms, 72 k-points, 1 step): 14 s on 4 vCPUs (AMD EPYC 9R45).", "Together these used 45 vCPU-minutes."]}}